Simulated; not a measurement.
{"formula": "Co2B2O5", "space_group": "P-1", "property": "quasiparticle band gap", "method": {"name": "G₀W₀ from r²SCAN, without phonons or spin–orbit coupling, but for the values that name the coupling", "program": "VASP 6.6.1", "known_error": "In our tests on 16 magnetic insulators of 3d metals, G₀W₀ from r²SCAN missed the measured gap, mostly an optical one, by 0.35 eV on average and by 1.1 at worst, and was usually too narrow."}, "notes": ["The d orbitals of Co are filled as in the ground state, but neither r²SCAN nor G₀W₀ has a U.", "Whether the gap is direct is judged in the zone of the magnetic cell, which is twice as large as the crystal's primitive cell and folds its bands.", "Excitations within a partly filled d shell can absorb light far below this gap.", "VASP gives the quasiparticle levels, in the ground state's magnetic order, and our own scripts extrapolate them in k-points and basis and interpolate them between k-points.", "The remaining notes are on the crystal's structure and ground state.", "r²SCAN+U can choose the wrong magnetic order, or give one to a crystal that really has none."], "caution": "Some of these results are doubtful; see the notes after them.", "values": {"band_gap_eV": 3.96, "gap_type": "indirect, but nearly direct", "least_direct_gap_eV": 4.02, "numerical_error_eV": 0.18, "band_gap_with_spin_orbit_eV": 3.96, "band_gap_in_r²SCAN_eV": 1.53, "quasiparticle_weight_at_valence_top": 0.69, "quasiparticle_weight_at_conduction_bottom": 0.68}, "structure": {"cell": {"a": 3.173, "b": 6.168, "c": 9.256, "alpha": 104.41, "beta": 90.57, "gamma": 92.02}, "sites": [["Co", "2i", 0.2284, 0.2175, 0.3593], ["Co", "2i", 0.2633, 0.6278, 0.8996], ["B", "2i", 0.1652, 0.1176, 0.8296], ["B", "2i", 0.1994, 0.6823, 0.354], ["O", "2i", 0.0617, 0.8618, 0.2992], ["O", "2i", 0.2416, 0.4783, 0.2558], ["O", "2i", 0.238, 0.3011, 0.945], ["O", "2i", 0.271, 0.7209, 0.5017], ["O", "2i", 0.2834, 0.9057, 0.8173]], "relaxed_in": "r²SCAN+U (U = 2.3 eV on Co)", "starting_structure": "a measured one from the Crystallography Open Database"}, "ground_state": {"method": "r²SCAN+U", "program": "our DFT code", "energy_above_hull_meV_per_atom": 24, "band_gap_eV": 3.36, "magnetic_order": "antiferromagnetic"}, "notes_on_the_results": {"notes": ["Other k-points, in another valley or along a flat band, lie so near an edge in energy that whether the gap is direct is too close to tell.", "By their charge within the atoms' spheres, the states at the top are 79% Co d and 13% O p, and those at the bottom 85% Co d. In these runs r²SCAN's own gap is 1.53 eV. The electrons' permittivity ε∞, in the RPA on r²SCAN's orbitals, is 3.5 on the finest mesh. The quasiparticles' weights Z are 0.69 at the top and 0.68 at the bottom.", "Convergence: meshes of 3 and 16 k-points, with the screening and the empty bands cut off at 100 eV, put the two edge states 4.41 eV apart. Extrapolating the mesh changes that by 0.00 eV, and extrapolating the basis by −0.45 eV. These steps are numerical, and only their sum is G₀W₀'s gap. The basis's effect was found on a coarse mesh, in the chemical cell with parallel spins, with cutoffs of up to 330 eV, and carried to these states by a fit on their orbitals. The gap's numerical error is about ±0.18 eV, mostly from the basis.", "With spin–orbit coupling and the spins along c, the gap is 3.96 eV. The shifts are those of like states in self-consistent r²SCAN+U, at the edges' k-points and others near them in energy. That run has a U of 4 eV, starts from the collinear filling of the d orbitals, and tries no other."]}, "run_times": {"this_property": ["Our DFT code, r²SCAN+U single point with band energies (36 atoms, 120 k-points, bands at 5 k-points, spin-polarised): 51 s on 16 vCPUs (Intel Xeon)."]}}